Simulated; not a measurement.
{"material": "amorphous Zn₇₁Ga₂₉ oxide", "family": "amorphous oxide semiconductors", "design": {"base": "Zn", "second": "Ga", "second_percent": 29, "third": null, "third_percent": 0, "fourth": null, "fourth_percent": 0}, "nominal_atomic_percent": {"Ga": 13.52, "O": 53.38, "Zn": 33.1}, "method": "One cell of this glass, which learned potentials quenched from the melt and DFT then relaxed. One cell's values scatter about the glass's. Springs kept the hot anions from pairing. So fast a quench leaves more disorder than a real glass has, and the composition may really crystallise or unmix. VASP then calculated the cells in r²SCAN+rVV10 at one k-point, without spin. A cell counts as relaxed if no force is over 0.15 eV/Å. A learned potential proposes how the ions follow a strain or a field, and directions in which it slides are pinned. That can leave one cell's modulus a fifth too high. The moduli are Voigt's averages, an upper bound. Neighbours are counted within 1.32 times the cation's usual distance to its three nearest anions, and their means are over the cations. The mean bond length averages each kind of bond's median. The formation energy is from the elements' crystals and molecules, whose runs had their own cutoff and k-meshes, with no correction. The electrons' responses are plain r²SCAN's. The spectrum is of independent electrons on a finer mesh, with the empty bands raised by HSE06's shift. Tauc's line is fitted where α is 30,000 to 200,000 per cm, and no gap is given where it ends well below the cells' lowest transitions. The index is at 633 nm, from ε∞ in a finite field, with that spectrum's dispersion.", "check_against_measurements": {"summary": "Against measurements on dense films and bulk glasses of oxides and oxynitrides, this method's mean error, and its root-mean-square error in a change, were: density 1% low and 5% (45 cases); Young's modulus 18% low and 21% (29 cases); index 1% high and 3% (34 cases); dielectric constant κ 3% low and 37% (76 cases); Tauc gap 13% low and 23% (31 cases, and 1 with no value). Over amorphous materials of all sorts, they were 1% high and 2% for 50 bond lengths, and 1% high and 13% for 53 coordination numbers. No formation energy or thermal conductivity was compared.", "properties": {"density": {"bar": "met", "least_change_taken_as_resolved": "12%"}, "Young's modulus": {"bar": "missed, with an error in a change of 21% (23% among films), against a bar of 11% and 64% for predicting no change", "least_change_taken_as_resolved": "26%"}, "refractive index": {"bar": "missed, with an error in a change of 4.1% among films, against a bar of 3.5% and 19% for predicting no change", "least_change_taken_as_resolved": "7%"}, "dielectric constant κ": {"bar": "missed, with an error in a change of 37% (45% among films), against a bar of 15% and 90% for predicting no change", "least_change_taken_as_resolved": "57%"}, "mean bond length": {"bar": "missed, with an error in a change of 2.7% among films, against a bar of 2% and 22% for predicting no change", "least_change_taken_as_resolved": "4%"}, "mean coordination number": {"bar": "missed, with an error in a change of 13% (15% among films), against a bar of 10% and 69% for predicting no change", "least_change_taken_as_resolved": "17%"}}}, "atoms_in_the_cell": {"Ga": 14, "O": 55, "Zn": 34}, "density_g_per_cm3": 5.452, "youngs_modulus_gpa": 86.346, "mean_coordination": 4.188, "mean_bond_length_angstrom": 1.959, "formation_energy_ev_per_atom": -1.692, "bulk_modulus_gpa": 93.274, "shear_modulus_gpa": 32.082, "failures": [], "structure_from_the_learned_potential": {"cubic_cell_side_angstrom": 10.796, "positions_angstrom": {"Ga": [[4.766, 10.37, 3.297], [5.951, 2.347, 3.684], [5.33, 8.913, 0.243], [9.987, 4.627, 7.316], [1.652, 2.875, 10.057], [0.755, 4.2, 2.38], [7.865, 10.655, 4.267], [8.673, 10.128, 7.351], [6.303, 3.548, 0.574], [6.864, 5.122, 4.501], [9.954, 1.086, 9.419], [2.743, 0.014, 1.039], [0.988, 6.057, 9.859], [7.27, 6.657, 0.099]], "O": [[4.284, 8.626, 3.64], [9.419, 0.419, 3.427], [7.712, 0.741, 5.901], [8.639, 7.722, 0.854], [1.37, 9.773, 1.845], [9.909, 6.375, 6.413], [2.379, 6.552, 8.674], [6.019, 2.542, 9.901], [4.998, 0.864, 8.114], [5.211, 5.57, 3.899], [4.811, 7.847, 6.649], [10.616, 2.666, 2.674], [2.584, 3.964, 2.581], [0.899, 4.067, 7.669], [8.341, 3.889, 7.786], [7.215, 3.325, 4.593], [4.544, 7.952, 9.625], [6.997, 9.348, 7.085], [6.691, 9.742, 10.11], [2.747, 2.373, 8.615], [9.927, 9.661, 6.021], [3.022, 5.437, 5.565], [7.379, 8.868, 4.133], [2.392, 10.053, 10.082], [2.883, 6.708, 2.354], [7.671, 4.896, 0.295], [4.901, 4.984, 0.181], [6.376, 0.57, 3.337], [3.288, 0.728, 2.912], [7.95, 2.65, 1.406], [0.431, 0.785, 8.164], [1.312, 1.264, 5.519], [9.886, 10.792, 0.203], [4.464, 2.628, 4.782], [4.46, 10.074, 1.294], [0.522, 5.412, 3.747], [9.865, 3.473, 5.628], [8.254, 5.721, 3.417], [4.436, 10.629, 5.25], [6.043, 7.509, 1.239], [10.115, 8.028, 3.25], [10.311, 5.048, 1.248], [0.73, 7.542, 0.082], [10.116, 5.66, 9.086], [1.72, 8.268, 4.814], [10.557, 2.697, 10.124], [4.95, 4.79, 7.936], [9.444, 8.995, 8.723], [2.511, 9.699, 7.333], [1.88, 4.626, 10.64], [2.416, 1.773, 0.536], [7.248, 6.822, 9.012], [8.372, 0.791, 8.539], [6.847, 6.067, 6.081], [5.341, 3.088, 2.113]], "Zn": [[3.309, 5.218, 1.185], [9.723, 5.25, 4.715], [3.114, 1.249, 4.864], [6.553, 0.783, 9.413], [9.41, 4.261, 10.343], [2.048, 6.421, 4.193], [8.648, 4.261, 2.138], [4.3, 5.929, 9.429], [8.166, 7.727, 2.818], [10.47, 6.977, 1.605], [2.807, 8.488, 8.822], [3.452, 8.929, 5.714], [0.807, 10.325, 6.687], [2.435, 8.552, 2.888], [0.598, 9.446, 10.675], [9.182, 7.197, 8.228], [10.566, 7.97, 5.243], [3.565, 2.42, 1.929], [6.911, 5.143, 7.931], [9.409, 1.452, 1.635], [6.518, 8.052, 5.633], [3.742, 4.263, 4.158], [8.158, 2.613, 6.25], [10.656, 2.04, 4.468], [2.167, 5.348, 7.195], [4.767, 5.961, 6.271], [8.568, 9.326, 10.448], [3.104, 0.389, 8.558], [5.823, 0.173, 6.534], [1.268, 2.272, 7.19], [4.845, 7.017, 2.695], [10.62, 9.852, 2.951], [4.687, 2.879, 8.548], [5.998, 8.298, 8.341]]}}, "structure_relaxed_by_dft": {"cubic_cell_side_angstrom": 10.75, "positions_angstrom": {"Ga": [[4.764, 10.328, 3.284], [5.949, 2.334, 3.698], [5.312, 8.848, 0.266], [9.958, 4.629, 7.287], [1.633, 2.871, 9.968], [0.761, 4.204, 2.286], [7.861, 10.595, 4.26], [8.643, 10.116, 7.316], [6.276, 3.528, 0.595], [6.868, 5.092, 4.492], [9.895, 1.083, 9.377], [2.729, 0.031, 1.026], [0.963, 6.035, 9.864], [7.26, 6.615, 0.093]], "O": [[4.27, 8.582, 3.635], [9.41, 0.456, 3.435], [7.694, 0.74, 5.895], [8.636, 7.683, 0.825], [1.361, 9.751, 1.845], [9.875, 6.358, 6.364], [2.363, 6.514, 8.665], [5.906, 2.5, 9.908], [4.981, 0.844, 8.065], [5.178, 5.556, 3.98], [4.793, 7.789, 6.628], [10.475, 2.741, 2.652], [2.567, 3.936, 2.589], [0.896, 4.03, 7.7], [8.324, 3.862, 7.825], [7.226, 3.297, 4.614], [4.517, 7.901, 9.61], [6.985, 9.29, 7.06], [6.661, 9.684, 10.071], [2.724, 2.339, 8.533], [9.86, 9.629, 5.95], [2.962, 5.383, 5.542], [7.317, 8.827, 4.105], [2.37, 10.018, 10.027], [2.894, 6.671, 2.349], [7.644, 4.85, 0.266], [4.918, 4.994, 0.195], [6.377, 0.566, 3.312], [3.287, 0.751, 2.898], [7.862, 2.603, 1.429], [0.376, 0.783, 8.078], [1.286, 1.256, 5.453], [9.833, 10.748, 0.212], [4.481, 2.61, 4.841], [4.443, 10.03, 1.295], [0.481, 5.475, 3.616], [9.842, 3.482, 5.624], [8.213, 5.69, 3.356], [4.422, 10.583, 5.224], [6.064, 7.469, 1.289], [10.03, 8.027, 3.247], [10.269, 5.042, 1.145], [0.78, 7.518, 0.148], [10.069, 5.685, 9.023], [1.696, 8.262, 4.765], [10.493, 2.687, 10.091], [4.913, 4.752, 7.875], [9.452, 8.987, 8.681], [2.489, 9.636, 7.292], [1.891, 4.599, 10.619], [2.398, 1.788, 0.52], [7.223, 6.805, 8.962], [8.298, 0.816, 8.512], [6.886, 6.034, 6.08], [5.311, 3.149, 2.167]], "Zn": [[3.32, 5.19, 1.188], [9.691, 5.222, 4.657], [3.1, 1.248, 4.852], [6.497, 0.771, 9.402], [9.325, 4.242, 10.199], [2.03, 6.398, 4.184], [8.668, 4.203, 2.103], [4.273, 5.89, 9.385], [8.092, 7.706, 2.761], [10.448, 6.938, 1.663], [2.781, 8.438, 8.789], [3.445, 8.877, 5.677], [0.801, 10.263, 6.625], [2.447, 8.517, 2.831], [0.58, 9.398, 10.636], [9.131, 7.202, 8.152], [10.503, 7.925, 5.211], [3.573, 2.422, 1.892], [6.875, 5.115, 7.913], [9.353, 1.431, 1.61], [6.528, 7.987, 5.63], [3.713, 4.205, 4.158], [8.137, 2.597, 6.287], [10.564, 2.025, 4.423], [2.18, 5.298, 7.206], [4.745, 5.916, 6.196], [8.532, 9.28, 10.401], [3.098, 0.371, 8.497], [5.811, 0.163, 6.493], [1.239, 2.262, 7.114], [4.851, 6.97, 2.724], [10.62, 9.825, 3.013], [4.656, 2.851, 8.476], [5.949, 8.268, 8.305]]}}, "run_times": ["melt and quench on the learned potential PET-MAD-S 1.6 (with VASP's single points, to correct its pressure), 6 runs (103 atoms): 3,020 to 5,616 s each on 16 vCPUs (AMD EPYC).", "r²SCAN+rVV10 relaxation in VASP, 6 runs (103 atoms): 979 to 2,821 s each on 16 vCPUs (AMD EPYC, Intel Xeon).", "r²SCAN response to a field in VASP, 4 runs (103 atoms): 1,770 to 5,294 s each on 16 vCPUs (AMD EPYC, Intel Xeon).", "r²SCAN+rVV10 force constants in VASP, 4 runs (103 atoms): 1,272 to 2,048 s each on 16 vCPUs (AMD EPYC).", "r²SCAN+rVV10 elastic constants in VASP, 6 runs (103 atoms): 2,340 to 3,290 s each on 16 vCPUs (AMD EPYC).", "HSE06 levels in VASP, 4 runs (103 atoms): 279 to 641 s each on 16 vCPUs (AMD EPYC, Intel Xeon).", "r²SCAN optical spectrum in VASP, 4 runs (103 atoms): 1,497 to 6,614 s each on 16 vCPUs (AMD EPYC, Intel Xeon)."]}